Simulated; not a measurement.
{"formula": "PtAu2In2Bi2", "space_group": "C2/m", "property": "plasma frequency and Fermi velocity", "method": {"name": "r²SCAN+rVV10", "program": "The DFT code and BoltzTraP2 26.3.1", "known_error": "In our tests on 28 metals, its plasma frequencies missed the measured ones by 13% in the median and were mostly too high, most of all in the magnets Fe and FeSn, at 1.7 and 2.6 times the measured."}, "notes": ["BoltzTraP2 interpolated the bands from 5416 irreducible k-points. The sums over the Fermi surface are at 300 K, without spin–orbit coupling. The plasma frequency is Drude's, unscreened. All electrons are taken to have one mean free path λ, which isn't calculated. Correlations that make electrons heavier are left out."], "values": {"plasma_frequency_eV": 5.11, "rms_fermi_velocity_1e5_m_per_s": 8.77, "resistivity_times_mean_free_path_1e-16_ohm_m2": 17.2, "lowest_plasma_frequency_eV": 4.22, "highest_plasma_frequency_eV": 5.88, "resistivity_times_mean_free_path_along_best_axis_1e-16_ohm_m2": 13.8, "resistivity_times_mean_free_path_along_worst_axis_1e-16_ohm_m2": 23.9}, "structure": {"cell": {"a": 13.316, "b": 4.298, "c": 6.861, "beta": 120.94}, "sites": [["Pt", "2a", 0, 0, 0], ["Au", "4i", 0.2493, 0, 0.2563], ["In", "4i", 0.386, 0, 0.7235], ["Bi", "4i", 0.1109, 0, 0.7496]], "relaxed_in": "r²SCAN+rVV10", "starting_structure": "a calculated one from the Alexandria database"}, "ground_state": {"method": "r²SCAN+rVV10", "program": "dft", "energy_above_hull_meV_per_atom": 38, "magnetic_order": "none"}, "notes_on_the_results": {"notes": ["The plasma frequency is 5.88 eV along b, 5.08 at 4° from the normal to the ab plane and 4.22 at 4° from a, with a root mean square of 5.11. On their own k-mesh, these sums have 0.31 states per eV and atom at the Fermi level.", "The resistivity times λ is 13.8 × 10⁻¹⁶ Ω m² along b, 16.7 at 2° from the normal to the ab plane and 23.9 at 2° from a, with a harmonic mean of 17.2.", "The remaining notes are on the crystal's structure and ground state.", "The crystal's relaxation began in space group P-1 with 7 atoms in the primitive cell, and ended within 0.03 Å of the higher symmetry of space group C2/m."]}, "run_times": {"this_property": ["r²SCAN+rVV10 single point with band energies, 11 runs (7 atoms, 288 k-points): from 16 s (bands at 253 k-points) to 33 s (bands at 1,354 k-points) on 16 vCPUs (AMD EPYC), summing to 4.5 min.", "BoltzTraP2, band interpolation and Boltzmann transport, 3 runs (7 atoms, 5 bands): from 10 s (253 irreducible k-points) to 20 s (1,775 irreducible k-points) on 4 vCPUs (AMD EPYC), summing to 42 s.", "BoltzTraP2, band interpolation and Boltzmann transport (7 atoms, 5 bands, 5,416 irreducible k-points): 60 s on 32 vCPUs (AMD EPYC).", "Together these used 1.8 vCPU-hours."]}}